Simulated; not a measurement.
{"material": "WSe₂ on PbBi₂Te₄", "family": "stacked monolayers of unlike semiconductors", "design": {"first": "PbBi2Te4", "second": "WSe2"}, "what": "The band offsets of one monolayer on another. The barrier for an electron is the second sheet's conduction edge less the first's, and for a hole the first's valence edge less the second's. Where a sheet's two faces are of different elements, the one named last faces the other sheet. A polar sheet's free structure may be given either way up. No sheet's stability was tested. Structures are Cartesian, in Å.", "method": "The programs are VASP 6.6.1 (our patched build r9) and our DFT code, both without spin polarisation. Each free sheet is relaxed in r²SCAN+rVV10 in VASP, within its structure type, after a rough relaxation in PBEsol. Its band edges against the vacuum are from HSE06 in VASP, plus a shift by spin–orbit coupling. Its r²SCAN edges, which are given for comparison, are also VASP's, without the coupling. For PbBi₂Te₄, the spin–orbit shift is the difference between HSE06's bands with and without the coupling, in our DFT code. That sheet's bands are then interpolated onto a finer k-mesh, with the help of r²SCAN's bands with the coupling, also from our DFT code. For WSe₂, the spin–orbit shift is from r²SCAN in VASP. A slightly strained common cell gives the spacing, the binding and the dipole that joining makes, which is added to the offsets. The stack is relaxed in r²SCAN+rVV10 in VASP, with no dipole correction. Its binding and dipole are from single points in r²SCAN+rVV10 in our DFT code, with a dipole correction and without spin–orbit coupling. The common cell stands for a twisted or incommensurate stack, on which the spacing and binding depend. The sheets' mixing of states and screening of each other are left out, as are excitons, and an alloy is one ordered cell. The check against measurements used only VASP, with spin–orbit shifts from r²SCAN, so the steps in our DFT code are untested against measurement.", "check_against_measurements": {"summary": "No barrier for electrons was scored against a measurement in this family. Five between dichalcogenides of Mo, W or Pt were missed by 0.07 eV on average (Baranowski 2017, Li 2021, Catanzaro 2023, Zhao 2024, Zhang 2025). The one that was found for another sheet, from MoS₂ into BN, is converted from two measurements for holes that disagree (Xing 2020, Huberich 2026), and the calculation is 1.3 eV under their mean. The barrier for holes failed its check, mostly through doubtful measurements that it missed by up to 2.8 eV, as from WSe₂ into SnS₂ (Zribi 2019). It was 0.4 to 0.5 eV too small into BN from three dichalcogenides (Ulstrup 2019, Sushko 2020, Magorrian 2022), and 0.4 too large from MoSe₂ into PbI₂ (Xiao 2020). From WS₂ into GaS it is 0.97 eV, against 0.58 for stoichiometric GaS and 0.92 for a sulphur-poor film (Lu 2021). The least change below is a guess from those misses. No binding energy was checked.", "properties": {"barrier for electrons": {"bar": "unchecked", "least_change_taken_as_resolved": "0.6 eV"}}, "failed": {"barrier for holes": "an error in a change of 1.12 eV, against a bar of 0.35 and 1.07 for predicting no change, mostly through three doubtful measurements among nine"}}, "caution": "Some of these results are doubtful; see the notes after them.", "first": {"name": "PbBi2Te4", "formula": "PbBi2Te4", "structure_type": "seven planes, like GeBi₂Te₄", "edges_against_the_facing_vacuum_eV": {"r2SCAN": {"valence": -5.625, "conduction": -4.274}, "HSE06": {"valence": -5.757, "conduction": -4.276}, "HSE06_with_spin_orbit_shift": {"valence": -5.534, "conduction": -5.085}}, "edges_in_this_cell's_zone": ["0.12 Å⁻¹ from Γ", "Γ"], "gap_eV": 0.449, "least_direct_gap_eV": 0.602, "vacuum_rise_from_far_to_facing_side_eV": 0.0, "before_relaxing": {"symbols": ["Bi", "Te", "Te", "Pb", "Te", "Bi", "Te"], "cell": [[4.467684, -0.0, 0.0], [-2.233842, 3.869128, 0.0], [0.0, 0.0, 25.323528]], "positions": [[0.0, -0.0, 16.65275], [0.0, 2.579418, 14.619537], [2.233842, 1.289709, 18.323528], [2.233842, 1.289709, 12.661764], [0.0, 0.0, 10.703991], [0.0, 2.579418, 8.670778], [2.233842, 1.289709, 7.0]]}, "relaxed": {"symbols": ["Bi", "Te", "Te", "Pb", "Te", "Bi", "Te"], "cell": [[4.429005, 0.0, 0.0], [-2.214503, 3.835631, 0.0], [0.0, 0.0, 25.330709]], "positions": [[2.214503, 3.835631, 16.651741], [0.0, 2.557087, 14.618971], [2.214503, 1.278544, 18.330709], [2.214503, 1.278544, 12.665354], [4.429005, 0.0, 10.711737], [0.0, 2.557087, 8.678968], [2.214503, 1.278544, 7.0]]}}, "second": {"name": "WSe2", "formula": "WSe2", "structure_type": "trigonal prisms, like MoS₂", "edges_against_the_facing_vacuum_eV": {"r2SCAN": {"valence": -5.308, "conduction": -3.622}, "HSE06": {"valence": -5.493, "conduction": -3.472}, "HSE06_with_spin_orbit_shift": {"valence": -5.248, "conduction": -3.527}}, "edges_in_this_cell's_zone": ["K", "K"], "gap_eV": 1.72, "least_direct_gap_eV": 1.72, "vacuum_rise_from_far_to_facing_side_eV": -0.0, "before_relaxing": {"symbols": ["Se", "W", "Se"], "cell": [[3.3667, 0.0, 0.0], [-1.68335, 2.915648, 0.0], [0.0, 0.0, 17.362545]], "positions": [[-0.0, 1.943765, 7.0], [0.0, 0.0, 8.681272], [-0.0, 1.943765, 10.362545]]}, "relaxed": {"symbols": ["Se", "W", "Se"], "cell": [[3.304491, 0.0, 0.0], [-1.652245, 2.861773, 0.0], [0.0, 0.0, 17.333978]], "positions": [[-0.0, 1.907849, 7.0], [-0.0, 0.0, 8.666989], [-0.0, 1.907849, 10.333978]]}}, "alignment": "type II, with electrons in PbBi₂Te₄ and holes in WSe₂, 0.18 eV apart", "barriers_from_first_into_second_eV": {"electron": 1.54, "hole": -0.269}, "stack": {"principal_strains": [[-0.0065, -0.0065], [0.0066, 0.0066]], "spacing_A": 3.6, "rigid_binding_meV_per_A2": 14.86, "rise_of_second_sheet_by_the_dipole_eV": -0.018, "before_relaxing": {"symbols": ["Bi", "Te", "Te", "Pb", "Te", "Bi", "Te", "Bi", "Te", "Te", "Pb", "Te", "Bi", "Te", "Bi", "Te", "Te", "Pb", "Te", "Bi", "Te", "Bi", "Te", "Te", "Pb", "Te", "Bi", "Te", "Se", "W", "Se", "Se", "W", "Se", "Se", "W", "Se", "Se", "W", "Se", "Se", "W", "Se", "Se", "W", "Se", "Se", "W", "Se"], "cell": [[8.800624, 0.0, 0.0], [-4.400312, 7.621564, 0.0], [0.0, 0.0, 32.093687]], "positions": [[2.200157, 3.810782, 16.651741], [0.0, 2.540521, 14.618971], [2.200157, 1.270261, 18.330709], [2.200157, 1.270261, 12.665354], [4.400312, 0.0, 10.711737], [0.0, 2.540521, 8.678968], [2.200157, 1.270261, 7.0], [4.400313, -0.0, 16.651741], [-2.200156, 6.351303, 14.618971], [1e-06, 5.081043, 18.330709], [1e-06, 5.081043, 12.665354], [2.200156, 3.810782, 10.711737], [-2.200156, 6.351303, 8.678968], [1e-06, 5.081043, 7.0], [-2.200155, 3.810782, 16.651741], [4.400312, 2.540521, 14.618971], [6.600469, 1.270261, 18.330709], [6.600469, 1.270261, 12.665354], [0.0, 0.0, 10.711737], [4.400312, 2.540521, 8.678968], [6.600469, 1.270261, 7.0], [1e-06, -0.0, 16.651741], [2.200156, 6.351303, 14.618971], [4.400313, 5.081043, 18.330709], [4.400313, 5.081043, 12.665354], [-2.200156, 3.810782, 10.711737], [2.200156, 6.351303, 8.678968], [4.400313, 5.081043, 7.0], [4.710312, 2.710521, 25.093687], [5.338928, 4.525179, 23.426698], [4.710312, 2.710521, 21.759709], [0.938616, 7.0657, 25.093687], [5.967544, 1.258795, 23.426698], [0.938616, 7.0657, 21.759709], [1.567232, 3.799316, 25.093687], [2.195848, 5.613974, 23.426698], [1.567232, 3.799316, 21.759709], [2.195848, 0.532931, 25.093687], [2.824464, 2.34759, 23.426698], [2.195848, 0.532931, 21.759709], [-1.575848, 4.88811, 25.093687], [-0.947232, 6.702769, 23.426698], [-1.575848, 4.88811, 21.759709], [7.853392, 1.621726, 25.093687], [-0.318616, 3.436384, 23.426698], [7.853392, 1.621726, 21.759709], [4.081696, 5.976905, 25.093687], [0.31, 0.17, 23.426698], [4.081696, 5.976905, 21.759709]]}, "relaxed": {"symbols": ["Bi", "Te", "Te", "Pb", "Te", "Bi", "Te", "Bi", "Te", "Te", "Pb", "Te", "Bi", "Te", "Bi", "Te", "Te", "Pb", "Te", "Bi", "Te", "Bi", "Te", "Te", "Pb", "Te", "Bi", "Te", "Se", "W", "Se", "Se", "W", "Se", "Se", "W", "Se", "Se", "W", "Se", "Se", "W", "Se", "Se", "W", "Se", "Se", "W", "Se"], "cell": [[8.800624, 0.0, 0.0], [-4.400312, 7.621564, 0.0], [0.0, 0.0, 32.282345]], "positions": [[2.199584, 3.81017, 16.664945], [0.00115, 2.539078, 14.631688], [2.200595, 1.281484, 18.352865], [2.200024, 1.270486, 12.678829], [4.400396, -0.00028, 10.727272], [0.000133, 2.540397, 8.689358], [2.200223, 1.270192, 7.000065], [4.402534, 8e-05, 16.666733], [-2.201984, 6.350323, 14.63223], [0.003488, 5.08121, 18.365526], [-1e-05, 5.081014, 12.677962], [2.199922, 3.810689, 10.727424], [-2.200241, 6.351237, 8.689593], [7.3e-05, 5.080996, 7.0], [-2.20085, 3.810855, 16.667404], [4.401137, 2.54025, 14.630838], [6.592201, 1.267879, 18.362748], [6.600254, 1.269961, 12.679199], [0.000167, -0.0001, 10.726759], [4.400357, 2.54047, 8.689203], [6.600558, 1.270271, 7.000005], [-0.000846, 0.000288, 16.666495], [2.200153, 6.353894, 14.631642], [4.404802, 5.071886, 18.356813], [4.400826, 5.08098, 12.678808], [-2.200035, 3.811114, 10.727323], [2.200201, 6.351404, 8.689492], [4.400209, 5.081012, 7.000042], [4.711484, 2.708903, 25.276358], [5.337009, 4.524422, 23.618759], [4.709721, 2.710239, 21.95049], [0.939303, 7.066351, 25.277221], [5.968329, 1.259504, 23.615148], [0.937578, 7.066768, 21.953241], [1.567693, 3.799549, 25.27678], [2.193646, 5.61426, 23.617585], [1.569013, 3.797485, 21.952854], [2.198257, 0.533015, 25.282345], [2.826027, 2.347225, 23.618183], [2.195004, 0.525562, 21.970811], [-1.577489, 4.886083, 25.278655], [-0.946017, 6.699779, 23.621515], [-1.581328, 4.887644, 21.957061], [7.852029, 1.625059, 25.279465], [-0.317967, 3.438172, 23.617467], [7.860449, 1.623183, 21.960822], [4.07961, 5.976172, 25.280391], [0.310133, 0.172098, 23.627322], [4.079998, 5.984646, 21.967674]]}}, "notes_on_the_results": {"warnings": ["One barrier is too near zero for this method to settle the type of alignment."]}, "run_times": ["HSE06 bands of a free sheet in our DFT code, on 12×12 k-points (7 atoms): 84 s on 16 vCPUs (Intel Xeon).", "HSE06 bands of a free sheet with spin–orbit coupling in our DFT code, on 12×12 k-points (7 atoms): 1,118 s on 16 vCPUs (Intel Xeon).", "r²SCAN bands of a free sheet with spin–orbit coupling in our DFT code, on 24×24 k-points (7 atoms): 52 s on 16 vCPUs (Intel Xeon).", "single point in r²SCAN+rVV10, in our DFT code, 3 runs (21 to 49 atoms): 42 to 63 s each on 8 vCPUs (AMD EPYC, Intel Xeon)."]}